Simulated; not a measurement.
{"formula": "PrAgSn", "space_group": "P6_3mc", "property": "Seebeck coefficient against doping and temperature", "of": {"carriers": "electrons"}, "method": {"name": "Boltzmann equation at a constant relaxation time, on r²SCAN's bands with spin–orbit coupling", "program": "VASP 6.6.1 and BoltzTraP2 26.3.1", "known_error": "In our tests on six undoped semimetals at 300 K, it had the wrong sign in four, and missed the measured coefficients by 9 to 177 μV/K. In later tests with our DFT code on ScAs and WSi₂, whose bands overlap by over 1 eV, it had the right signs, and missed their small coefficients by up to 7 μV/K. Our only test on a doped crystal whose bands overlap by over 0.1 eV in r²SCAN was Cu₃SbSe₄, which is really a semiconductor, and there it missed measured coefficients by up to 340 μV/K."}, "notes": ["The bands are VASP's, with its own PAW files, since our DFT code can't give spin–orbit coupling with the PAW files that we made to hold 4f in the core. So their gap without the coupling can differ from the ground state's.", "BoltzTraP2 interpolated the bands from 668 k-points that symmetry leaves distinct, and misses further points near the edges by about 2 meV.", "Each mass is that of one parabolic band with as many electrons and the same conductivity or Seebeck coefficient. Those are of the electrons alone, and count the undoped crystal's own among them.", "The values without an axis are for grains of all orientations side by side.", "While one sign of carrier conducts, the coefficient depends on how the relaxation time changes with energy, and not on its length. The second set of values has scattering in proportion to the density of states, which in doped crystals missed measurements by more, nearly always falling short, and sometimes had the wrong sign. Among undoped semimetals it had the measured sign in CoSi, NbP, NbAs, TaAs and ScAs, but on r²SCAN's bands not in Fe₂VAl.", "Doping only moves the Fermi level in the static crystal's bands, which is crude at 10²¹ per cm³. Phonon drag and polarons are left out, and whether the crystal can be so doped or so heated isn't calculated.", "The remaining notes are on the crystal's structure and ground state.", "Pr is calculated as trivalent, with its 4f electrons held in the core, so their moment and levels are left out. Its PAW file is pslibrary's, regenerated with an added f projector that was set by agreement with VASP.", "The ground state's values with spin–orbit coupling are our DFT code's without it, plus the changes that VASP finds in r²SCAN, since our DFT code can't add it with our PAW files that hold 4f electrons in the core."], "caution": "Some of these results are doubtful; see the notes after them.", "values": {"net_doping_per_cm3": [1e+18, 1e+19, 1e+20, 1e+21], "seebeck_coefficient_microvolt_per_K": {"300 K": [-21, -21, -22, -24], "600 K": [-30, -31, -34, -42], "900 K": [-31, -32, -36, -50]}, "seebeck_coefficient_with_scattering_by_density_of_states_microvolt_per_K": {"300 K": [54, 54, 45, 13], "600 K": [68, 68, 71, 43], "900 K": [47, 48, 54, 61]}, "seebeck_coefficient_by_axis_microvolt_per_K": {"a": {"300 K": [-18, -18, -18, -17], "600 K": [-24, -24, -27, -29], "900 K": [-25, -25, -28, -35]}, "c": {"300 K": [-40, -40, -44, -50], "600 K": [-62, -63, -71, -82], "900 K": [-62, -63, -73, -98]}}, "conductivity_over_relaxation_time_1e18_per_ohm_m_s": {"300 K": [48, 48, 51, 72], "600 K": [49, 49, 51, 71], "900 K": [51, 51, 52, 69]}, "conductivity_over_relaxation_time_by_axis_1e18_per_ohm_m_s": {"a": {"300 K": [61, 62, 64, 83], "600 K": [61, 61, 63, 81], "900 K": [62, 63, 64, 79]}, "c": {"300 K": [22, 22, 24, 49], "600 K": [24, 24, 26, 50], "900 K": [28, 28, 29, 50]}}, "undoped_seebeck_coefficient_microvolt_per_K": {"300 K": -21, "600 K": -30, "900 K": -31}, "undoped_seebeck_coefficient_with_scattering_by_density_of_states_microvolt_per_K": {"300 K": 55, "600 K": 67, "900 K": 47}, "undoped_seebeck_coefficient_by_axis_microvolt_per_K": {"a": {"300 K": -17, "600 K": -24, "900 K": -25}, "c": {"300 K": -40, "600 K": -62, "900 K": -62}}, "undoped_conductivity_over_relaxation_time_1e18_per_ohm_m_s": {"300 K": 48, "600 K": 49, "900 K": 51}, "undoped_conductivity_over_relaxation_time_by_axis_1e18_per_ohm_m_s": {"a": {"300 K": 61, "600 K": 61, "900 K": 62}, "c": {"300 K": 22, "600 K": 24, "900 K": 28}}, "undoped_carriers_of_each_sign_per_cm3": {"300 K": 2.5e+20, "600 K": 2.8e+20, "900 K": 3.5e+20}, "fermi_level_above_the_conduction_band_bottom_eV": {"300 K": [0.07, 0.07, 0.09, 0.2], "600 K": [0.05, 0.05, 0.07, 0.18], "900 K": [0.02, 0.02, 0.04, 0.16]}, "conductivity_mass_in_electron_masses": {"300 K": [0.48, 0.48, 0.5, 0.68], "600 K": [0.57, 0.57, 0.59, 0.73], "900 K": [0.67, 0.67, 0.68, 0.79]}, "seebeck_mass_in_electron_masses": {"300 K": [1.5, 1.5, 1.5, 1.8], "600 K": [1.6, 1.6, 1.6, 1.7], "900 K": [1.6, 1.6, 1.6, 1.6]}, "highest_power_factor_over_relaxation_time_1e10_W_per_m_K2_s": {"300 K": 4.3, "600 K": 12, "900 K": 18}, "doping_at_that_power_factor_per_cm3": {"300 K": 1e+21, "600 K": 1e+21, "900 K": 1e+21}, "seebeck_coefficient_at_that_power_factor_microvolt_per_K": {"300 K": -24, "600 K": -42, "900 K": -50}, "overlap_of_these_bands_eV": 0.63}, "structure": {"cell": {"a": 4.798, "c": 7.776}, "sites": [["Pr", "2a", 0, 0, 0], ["Ag", "2b", "1/3", "2/3", 0.199], ["Sn", "2b", "1/3", "2/3", 0.7795]], "relaxed_in": "r²SCAN", "starting_structure": "a calculated one from the Materials Project"}, "ground_state": {"method": "r²SCAN", "program": "our DFT code", "energy_above_hull_meV_per_atom": 0, "magnetic_order_without_4f_moments": "none"}, "notes_on_the_results": {"notes": ["The undoped crystal's own electrons and holes change the coefficient by 10 μV/K or more up to 10²¹ per cm³ at 300 K, up to 10²¹ at 600 K and up to 10²¹ at 900 K, and the second set's often at heavier doping and lower temperature too. Those values hang on the overlap, and on giving electrons and holes the same relaxation time. r²SCAN can close a real gap. In our DFT code and without spin–orbit coupling, HSE06 gives these bands no gap.", "The bands have an overlap of 0.63 eV, against an overlap of 0.64 eV without spin–orbit coupling. A narrow gap or an overlap can change much with the method, and these results with it. The 4f electrons of Pr are held in the core. That leaves out their moments, which would scatter the carriers, and their levels, which may lie in the gap and trap them.", "Within 0.3 eV of their bottom, the conduction bands have minima at M (3 valleys). Valleys with a barrier of under 15 meV between them count as one.", "If the real crystal has a gap, even HSE06 may leave it too narrow or closed, since the structure was relaxed without one, which can move the bonds that set it.", "The undoped values hang on the overlap, and the coefficient above all on the assumption that electrons and holes have the same relaxation time. At 300, 600 and 900 K the two sets disagree even in its sign, so the bands alone don't settle it.", "The highest power factor is sought among the dopings of 10¹⁷ to 10²¹ per cm³ that give the coefficient the carriers' own sign, and leave the Fermi level within 0.5 eV of the overlap. At 300, 600 and 900 K it is still rising at one of those limits. At 300, 600 and 900 K its coefficient is under 100 μV/K in size, so the carriers' own conduction of heat would leave a poor thermoelectric.", "The remaining notes are on the crystal's structure and ground state.", "Learned potentials relaxed some other structures of this formula and put them higher, and DFT didn't calculate them, so one may still be lower."]}, "run_times": {"this_property": ["VASP, r²SCAN single point, 2 runs (6 atoms): 56 s (48 k-points, light settings) and 2.8 min (405 k-points) on 4 vCPUs (AMD EPYC).", "VASP, r²SCAN single point with band energies (6 atoms, 320 k-points, bands at 331 k-points): 27 min on 4 vCPUs (AMD EPYC).", "VASP, r²SCAN+SOC single point with band energies, 4 runs (6 atoms, 486 k-points): from 25 min (bands at 30 k-points) to 63 min (bands at 245 k-points) on 16 vCPUs (AMD EPYC), summing to 3.2 h.", "BoltzTraP2, band interpolation and Boltzmann transport (6 atoms, 22 bands, 668 irreducible k-points): 41 s on 4 vCPUs (Intel Xeon).", "BoltzTraP2, band interpolation and search for valleys (6 atoms, 22 bands, 668 irreducible k-points): 27 s on 4 vCPUs (Intel Xeon).", "Together these used 53 vCPU-hours."]}}